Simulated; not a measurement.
{"title": "Selective deposition: the packing of a layer of EtOH [ethanol] on amorphous Ta₂O₅ with 4.7 OH per nm²", "series": [{"series": "Selective deposition: a layer of EtOH [ethanol] on each surface", "what_changes": "the surface"}, {"series": "Selective deposition: a layer of each inhibitor on amorphous Ta₂O₅ with 4.7 OH per nm²", "what_changes": "the inhibitor"}], "layer": "a layer of C₂H₅O from EtOH, held by O–Ta bonds, in place of some of the face's OH", "equation": "EtOH + OH* → C₂H₅O* + H₂O", "notation": "A star marks what is bound to the surface.", "method": {"slab": "The slab was cut from a glass that the learned potential PET-MAD-S 1.6 quenched from the melt, and that r²SCAN+rVV10 relaxed to zero stress. Its lower part is held, and carries three split water molecules. That potential placed the water, and annealed the slab, and r²SCAN+rVV10 then chose among several forms. For this record DFT relaxed all but the 49 held atoms of the slab's 102 (Ta₂₄H₁₂O₆₆), in a periodic cell of 11.13 by 11.42 Å at 92° (1.27 nm²) that is 30 Å high.", "dft": "Plane-wave PAW DFT, with a cutoff of 540 eV (around which the plane waves fade out), the Γ point alone, Gaussian smearing of 0.01 eV and a dipole correction. Each gas is one molecule in a box, at the same cutoff. Structures were converged on r²SCAN+rVV10's own forces, nearly always to 0.04 eV/Å, and to 0.1 unless a doubt says otherwise, by our optimiser, in which a learned potential only chooses the next point. Each energy is then a single point with a search for lower electronic states, magnetic ones included. The values in HSE06-D3(BJ), optB88-vdW, rev-vdW-DF2 and ωB97M-V are such single points on r²SCAN+rVV10's structures, and not those methods' own minima or saddles.", "form": "Its form is the product of a first reaction on the clean face: condensation of its O–H with the face's O–H group. Our rule on r²SCAN+rVV10's rates picked it as the likeliest to last, of the forms that were calculated.", "search": "Molecules were added one at a time, from 477 starts in all, which the potential PET-MAD (PET-MAD-S 1.6, learned from r²SCAN without spin), with D3(BJ) added, relaxed and ranked. In that search each took the lowest site that was left, and the earlier ones kept theirs, though DFT may have preferred other sites at each coverage. The best were also annealed from 450 K with a second learned potential. At each listed coverage DFT took a few steps from the best few of each search, and relaxed the lowest. A lower packing may exist."}, "known_errors": ["This method's transition states missed our check against measurements: r²SCAN+rVV10 put 18 of 19, mostly of small molecules on silicon and metals, lower against the gas than experiments do, and was off by 0.38 eV on average (76% of their mean size, or 3.7 decades in a rate at 250 °C), and rev-vdW-DF2 by 0.30 eV (59%). A second check judged r²SCAN+rVV10's mean errors by pass marks that we fixed beforehand. Its measurements are mostly of small molecules, and its desorptions mostly of weakly bound ones, near 200 K. The 55 free-energy barriers to desorption from metals were 22% off, mostly too high, which passes, but is no better than guessing one value for all (rev-vdW-DF2 was 30% off, mostly too low, and misses). Without Au and Ag r²SCAN+rVV10's error is 32%, which would miss. The 31 on bare oxides and graphite were 18% off, which passes (rev-vdW-DF2 was 29% off, and misses). The 20 prefactors of desorption were 1.5 decades off, mostly too high, which only just passes, but is no better than guessing one value for all. The 16 free-energy barriers to a first reaction on metals were 26% off, mostly too low, which misses (rev-vdW-DF2 was 26% off, mostly too low, and misses). The 14 free-energy barriers to a layer's decomposition on metals were 51% off, mostly too high, which misses, and is no better than guessing one value for all (rev-vdW-DF2 was 50% off, and misses). The worst was four times too high, in a perfect layer that left its fragments no free site, and 3 more layers gave no value. The 10 chances that a precursor reacts at a collision were 4.2 decades off, too high in 8, which misses, and is no better than guessing one value for all (rev-vdW-DF2 was 4.0 decades off, too high in 8, and misses). About half of those references are our estimates from the dose that saturates a face, whereas the calculation is for its best site. The 12 chances that H₂ or CH₄ reacts at a collision with a metal were 1.6 decades off, too high in 12, which passes (rev-vdW-DF2 was 1.0 decades off, too high in 10, and passes). The 43 full layers' densities were 27% off, which misses. On metals the outcome was right for 42 of 43 molecules that react on heating, and 18 of 27 that leave whole, which misses. Another 5 of its slowest cases hadn't ended. No rate was checked for a precursor of Mo, Ru or Hf, on a native oxide, or for any precursor on a layer.", "Of 30 random early layers that were searched again, twice as hard and from another seed, 28 (nine on conductors) were compared in r²SCAN+rVV10, as the other two had since been given another form. The full layer's count changed in 10 (36%), by one molecule in seven and by two in three, so its density is rough. At the same coverage the mean energy of adding moved by 0.05 eV on average (4% of its mean size), either way. The first molecule's moved by over 0.1 eV in five, and by 0.69 eV (32%) at most.", "This is one patch of 1.3 nm² of one glass, whose sites differ from each other and from other patches'.", "Every molecule takes one form, that of the first on the clean face, and counts only if it lies about as close to the face as that. Later reactions, such as further bonds to the face or cross-links, are left out, as are the barriers to adding each molecule. The cell holds a whole number of molecules, so the density comes in steps of 0.79 per nm². A real layer has disorder and gaps that so small a cell can't show.", "Energies are electronic ones, extrapolated to no smearing, with no zero-point, thermal or entropy terms and no spin–orbit coupling. They hold for this slab and coverage, and the slab's size wasn't varied for this case.", "These are calculated steps on ideal slabs, and no forecast of whether or where a film grows, even where the methods agree. A rule that we built on such steps called 22 of 50 published cases of selective deposition rightly (44%), where always saying “no selectivity” gets 25.", "The Ta₂O₅ slab isn't in its lowest form. The values here count from the slab as it was prepared, unless they say otherwise."], "coverages": {"about": "An energy of adding is the equation's, for each molecule that was added since the row before, and is negative where that is favourable. Heights are those of each molecule's top atom above the clean face's four highest heavy atoms. The hidden share and the widest opening (a circle's diameter) are of the molecules' van der Waals spheres, seen from straight above. The spacing is the mean distance to the nearest molecule's foot. Charges are Bader's, for each molecule's largest fragment. All but the energies are r²SCAN+rVV10's.", "in_order": [{"molecules": 0, "per_nm2": 0.0, "protons_on_the_face": {"O–H": 6}, "dipole_e_Å": 0.37, "levels_from_the_vacuum_eV": {"highest_filled": -6.64, "lowest_empty": -2.87}}, {"molecules": 1, "per_nm2": 0.8, "energy_of_adding_eV": {"r²SCAN+rVV10": -0.31, "rev-vdW-DF2": -0.31, "optB88-vdW": -0.37, "HSE06-D3(BJ)": -0.35, "ωB97M-V": -0.33}, "bonds_to_the_face": {"O–Ta": {"for_each_molecule": 1.0, "mean_Å": 1.86}}, "heights_Å": [2.1], "spacing_Å": 11.1, "hidden_share": 0.16, "widest_opening_Å": 9.8, "charge_e": -0.52, "protons_on_the_face": {"O–H": 5}, "dipole_e_Å": 0.39, "levels_from_the_vacuum_eV": {"highest_filled": -6.62, "lowest_empty": -2.85}}, {"molecules": 2, "per_nm2": 1.6, "bonds_to_the_face": {"O–Ta": {"for_each_molecule": 1.0, "mean_Å": 1.89}}, "heights_Å": [1.2, 2.0], "spacing_Å": 5.0, "hidden_share": 0.29, "widest_opening_Å": 7.9, "charge_e": -0.54, "protons_on_the_face": {"O–H": 4}, "dipole_e_Å": 0.42, "levels_from_the_vacuum_eV": {"highest_filled": -6.55, "lowest_empty": -2.81}}, {"molecules": 3, "per_nm2": 2.4, "bonds_to_the_face": {"O–Ta": {"for_each_molecule": 1.3, "mean_Å": 2.01}}, "heights_Å": [1.0, 1.2, 2.0], "spacing_Å": 5.0, "hidden_share": 0.44, "widest_opening_Å": 5.9, "charge_e": -0.58, "protons_on_the_face": {"O–H": 3}, "dipole_e_Å": 0.46, "levels_from_the_vacuum_eV": {"highest_filled": -6.49, "lowest_empty": -2.75}}, {"molecules": 4, "per_nm2": 3.1, "bonds_to_the_face": {"O–Ta": {"for_each_molecule": 1.2, "mean_Å": 1.99}}, "hydrogen_bonds": {"the face's O–H to its O": {"for_each_molecule": 0.2, "mean_Å": 2.28}}, "heights_Å": [0.5, 1.0, 2.1, 2.7], "spacing_Å": 3.6, "hidden_share": 0.59, "widest_opening_Å": 3.3, "charge_e": -0.58, "protons_on_the_face": {"O–H": 2}, "dipole_e_Å": 0.61, "levels_from_the_vacuum_eV": {"highest_filled": -6.3, "lowest_empty": -2.54}}, {"molecules": 5, "per_nm2": 3.9, "bonds_to_the_face": {"O–Ta": {"for_each_molecule": 1.2, "mean_Å": 1.97}}, "heights_Å": [0.4, 1.0, 1.6, 2.1, 2.7], "spacing_Å": 3.2, "hidden_share": 0.72, "widest_opening_Å": 3.2, "charge_e": -0.57, "protons_on_the_face": {"O–H": 1}, "dipole_e_Å": 0.73, "levels_from_the_vacuum_eV": {"highest_filled": -6.02, "lowest_empty": -2.38}}, {"molecules": 6, "per_nm2": 4.7, "is": "the full layer", "bonds_to_the_face": {"O–Ta": {"for_each_molecule": 1.3, "mean_Å": 2.02}}, "heights_Å": [0.4, 1.0, 1.4, 2.1, 2.5, 2.8], "spacing_Å": 2.8, "hidden_share": 0.81, "widest_opening_Å": 2.3, "charge_e": -0.59, "dipole_e_Å": 0.82, "levels_from_the_vacuum_eV": {"highest_filled": -5.9, "lowest_empty": -2.27}}]}, "full_layer": {"criterion": "By our own criterion the layer is full once further molecules would each gain over 0.7 eV less than the first, on average. That is, roughly and within bounds of our own, how much more weakly a molecule could bind and still be taken up and stay at 200 °C.", "molecules": 6, "per_nm2": 4.7, "beyond": "The search saw no open site left of the sort that this form needs.", "count_by_each_method_among_the_listed_coverages": {"r²SCAN+rVV10": 6, "rev-vdW-DF2": 6, "optB88-vdW": 6, "HSE06-D3(BJ)": 6, "ωB97M-V": 6}}, "values": [{"quantity": "the energy of adding the first molecule", "eV": {"r²SCAN+rVV10": -0.31, "rev-vdW-DF2": -0.31, "optB88-vdW": -0.37, "HSE06-D3(BJ)": -0.35, "ωB97M-V": -0.33}, "agreement": "The slab's 5 methods with dispersion agree on the sign, and span 0.06 eV, or 19% of r²SCAN+rVV10's value."}, {"quantity": "the mean energy of adding a molecule, up to the full layer", "eV": {"r²SCAN+rVV10": -0.23, "rev-vdW-DF2": -0.23, "optB88-vdW": -0.31, "HSE06-D3(BJ)": -0.27, "ωB97M-V": -0.25}, "agreement": "The slab's 5 methods with dispersion agree on the sign, and span 0.08 eV, or 35% of r²SCAN+rVV10's value."}], "structure": {"about": "The full layer as r²SCAN+rVV10 relaxed it, in Å, without the hydrogens on carbon. The vacuum lies along +z.", "cell_in_the_plane": [[11.13, 0.0], [-0.44, 11.41]], "molecules": ["C 10.48 5.24 18.30; C 8.97 5.33 18.22; O 8.45 4.19 17.54", "C 10.12 11.82 16.99; C 9.04 10.78 17.18; O 8.06 10.85 16.14", "C 1.05 8.76 17.48; C 2.09 7.66 17.55; O 3.24 8.01 16.82", "C 5.59 -2.22 18.87; C 6.39 -2.40 17.60; O 5.83 -1.70 16.45", "C 5.87 2.47 19.16; C 6.92 1.39 18.95; O 6.49 0.48 17.96", "C 2.24 2.93 16.88; C 3.13 4.07 16.42; O 2.42 4.99 15.64"], "atoms_of_the_face_that_they_are_bonded_to": "Ta 8.20 10.13 14.18; Ta 7.98 3.74 15.78; Ta 1.77 5.83 14.07; Ta 6.49 0.27 16.07; Ta 4.02 8.56 15.20"}, "run_times": ["search for a layer's packing with the learned potential PET-MAD and D3(BJ), 7 runs (110 to 158 atoms): 4 to 449 s each on 32 vCPUs (AMD EPYC, Intel Xeon).", "r²SCAN+rVV10 relaxation, with the learned potential PET-MAD choosing the steps, 3 runs (102 to 132 atoms): 34 to 175 s each on 16 vCPUs (AMD EPYC, Intel Xeon).", "r²SCAN+rVV10 single point, with a search for lower electronic states, 9 runs (102 to 138 atoms): 92 to 387 s each on 16 vCPUs (AMD EPYC, Intel Xeon).", "anneals by molecular dynamics, and relaxations with a learned potential, and not DFT, 6 runs (108 to 138 atoms): 97 to 235 s each on one shared H100.", "r²SCAN+rVV10 start of a relaxation, with the learned potential PET-MAD choosing the steps, 30 runs (108 to 138 atoms): 44 to 585 s each on 16 vCPUs (AMD EPYC, Intel Xeon).", "r²SCAN+rVV10 relaxation of a molecule in the DFT code, with the learned potential PET-MAD choosing the steps, 2 runs (3 to 9 atoms): 31 to 33 s each on 8 vCPUs (AMD EPYC, Intel Xeon).", "r²SCAN+rVV10 single point of a molecule in the DFT code, with a search for lower electronic states, 2 runs (3 to 9 atoms): 17 to 26 s each on 8 vCPUs (AMD EPYC, Intel Xeon).", "search for a layer's weakest molecule with the learned potential PET-MAD and D3(BJ) (150 atoms): 52 s on 16 vCPUs (Intel Xeon).", "rev-vdW-DF2 single point, with a search for lower electronic states, 8 runs (102 to 138 atoms): 72 to 203 s each on 16 vCPUs (AMD EPYC, Intel Xeon).", "optB88-vdW single point, with a search for lower electronic states, 8 runs (102 to 138 atoms): 57 to 286 s each on 16 vCPUs (AMD EPYC, Intel Xeon).", "HSE06-D3(BJ) single point, with a search for lower electronic states (102 atoms): 16 s on one H200.", "ωB97M-V single point, with a search for lower electronic states (102 atoms): 44 s on one H200.", "HSE06-D3(BJ) single point, with a search for lower electronic states, 7 runs (108 to 138 atoms): 530 to 1,366 s each on 16 vCPUs (Intel Xeon).", "ωB97M-V single point, with a search for lower electronic states, 7 runs (108 to 138 atoms): 1,709 to 8,881 s each on 16 vCPUs (AMD EPYC, Intel Xeon).", "rev-vdW-DF2 single point of a molecule in the DFT code, with a search for lower electronic states, 2 runs (3 to 9 atoms): 14 to 42 s each on 8 vCPUs (AMD EPYC, Intel Xeon).", "optB88-vdW single point of a molecule in the DFT code, with a search for lower electronic states, 2 runs (3 to 9 atoms): 10 to 14 s each on 8 vCPUs (AMD EPYC).", "HSE06-D3(BJ) single point of a molecule in the DFT code, with a search for lower electronic states, 2 runs (3 to 9 atoms): 16 to 44 s each on 8 vCPUs (AMD EPYC, Intel Xeon).", "ωB97M-V single point of a molecule in the DFT code, with a search for lower electronic states, 2 runs (3 to 9 atoms): 41 to 117 s each on 8 vCPUs (AMD EPYC, Intel Xeon)."]}